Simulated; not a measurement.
{"material": "amorphous Ta₅₅Si₄₅ oxide", "family": "amorphous high-κ oxides", "design": {"base": "Ta", "second": "Si", "second_percent": 45, "third": null, "third_percent": 0, "fourth": null, "fourth_percent": 0, "nitrogen": 0}, "nominal_atomic_percent": {"O": 69.47, "Si": 13.74, "Ta": 16.79}, "method": "One cell of this glass, which learned potentials quenched from the melt and DFT then relaxed. One cell's values scatter about the glass's. Springs kept the hot anions from pairing. So fast a quench leaves more disorder than a real glass has, and the composition may really crystallise or unmix. VASP then calculated the cells in r²SCAN+rVV10 at one k-point, without spin. A cell counts as relaxed if no force is over 0.15 eV/Å. A learned potential proposes how the ions follow a strain or a field, and directions in which it slides are pinned. That can leave one cell's modulus a fifth too high. The moduli are Voigt's averages, an upper bound. Neighbours are counted within 1.32 times the cation's usual distance to its three nearest anions, and their means are over the cations. The mean bond length averages each kind of bond's median. The formation energy is from the elements' crystals and molecules, whose runs had their own cutoff and k-meshes, with no correction. The electrons' responses are plain r²SCAN's. The spectrum is of independent electrons on a finer mesh, with the empty bands raised by HSE06's shift. Tauc's line is fitted where α is 30,000 to 200,000 per cm, and no gap is given where it ends well below the cells' lowest transitions. The index is at 633 nm, from ε∞ in a finite field, with that spectrum's dispersion.", "check_against_measurements": {"summary": "Against measurements on dense films and bulk glasses of oxides and oxynitrides, this method's mean error, and its root-mean-square error in a change, were: density 1% low and 5% (45 cases); Young's modulus 18% low and 21% (29 cases); index 1% high and 3% (34 cases); dielectric constant κ 3% low and 37% (76 cases); Tauc gap 13% low and 23% (31 cases, and 1 with no value). Over amorphous materials of all sorts, they were 1% high and 2% for 50 bond lengths, and 1% high and 13% for 53 coordination numbers. No formation energy or thermal conductivity was compared.", "properties": {"density": {"bar": "met", "least_change_taken_as_resolved": "12%"}, "Young's modulus": {"bar": "missed, with an error in a change of 21% (23% among films), against a bar of 11% and 64% for predicting no change", "least_change_taken_as_resolved": "26%"}, "refractive index": {"bar": "missed, with an error in a change of 4.1% among films, against a bar of 3.5% and 19% for predicting no change", "least_change_taken_as_resolved": "7%"}, "dielectric constant κ": {"bar": "missed, with an error in a change of 37% (45% among films), against a bar of 15% and 90% for predicting no change", "least_change_taken_as_resolved": "57%"}, "Tauc gap": {"bar": "missed, with an error in a change of 23%, against a bar of 9% and 39% for predicting no change", "least_change_taken_as_resolved": "26%"}, "mean bond length": {"bar": "missed, with an error in a change of 2.7% among films, against a bar of 2% and 22% for predicting no change", "least_change_taken_as_resolved": "4%"}, "mean coordination number": {"bar": "missed, with an error in a change of 13% (15% among films), against a bar of 10% and 69% for predicting no change", "least_change_taken_as_resolved": "17%"}}}, "atoms_in_the_cell": {"O": 68, "Si": 14, "Ta": 16}, "density_g_per_cm3": 5.099, "youngs_modulus_gpa": 64.6, "mean_coordination": 4.733, "mean_bond_length_angstrom": 1.808, "formation_energy_ev_per_atom": -2.998, "static_dielectric_constant": 8.746, "refractive_index": 1.793, "tauc_gap_ev": 5.028, "bulk_modulus_gpa": 33.493, "shear_modulus_gpa": 27.407, "electronic_dielectric_constant": 3.119, "hse06_gap_between_levels_at_gamma_ev": 5.14, "failures": [], "structure_from_the_learned_potential": {"cubic_cell_side_angstrom": 11.279, "positions_angstrom": {"O": [[8.638, 10.081, 10.552], [0.565, 0.471, 10.696], [9.897, 10.115, 2.818], [4.292, 0.173, 10.009], [0.936, 8.354, 7.089], [2.559, 2.512, 6.246], [7.449, 2.067, 2.436], [2.477, 10.224, 0.356], [4.076, 8.845, 8.938], [10.008, 9.592, 5.272], [2.763, 6.915, 6.084], [7.603, 2.685, 7.609], [5.024, 2.891, 6.889], [9.764, 7.556, 3.503], [6.372, 9.749, 8.903], [7.887, 8.68, 6.958], [0.516, 6.175, 4.74], [10.098, 2.101, 3.166], [7.579, 9.643, 1.674], [11.044, 9.621, 0.505], [0.22, 3.463, 10.773], [4.725, 9.358, 6.359], [5.652, 0.33, 6.901], [4.83, 9.585, 3.415], [5.92, 4.489, 2.322], [9.662, 1.984, 9.092], [8.149, 5.656, 2.84], [4.679, 6.111, 9.736], [2.997, 11.202, 7.688], [8.094, 0.927, 5.515], [0.433, 0.964, 5.085], [7.559, 7.611, 9.578], [9.292, 0.906, 0.988], [5.418, 8.419, 0.03], [6.07, 7.241, 2.234], [8.605, 10.899, 7.782], [2.353, 5.019, 10.4], [5.624, 1.128, 4.437], [7.382, 5.706, 0.44], [1.19, 1.982, 8.216], [6.617, 3.408, 4.863], [1.459, 1.835, 2.834], [10.021, 3.729, 7.134], [2.403, 6.849, 8.658], [3.338, 4.482, 8.005], [6.822, 9.867, 5.067], [3.045, 0.002, 5.178], [3.121, 1.433, 0.76], [0.723, 8.609, 3.448], [1.194, 9.488, 9.496], [2.264, 3.848, 1.432], [0.636, 5.666, 7.226], [5.057, 6.902, 4.923], [7.542, 7.259, 4.85], [10.175, 8.875, 8.566], [4.947, 10.778, 1.157], [1.677, 6.807, 1.11], [4.072, 2.561, 2.875], [8.67, 4.335, 9.375], [3.76, 4.614, 5.351], [0.376, 3.487, 4.703], [9.31, 5.425, 5.151], [5.846, 7.196, 7.582], [0.212, 5.231, 2.327], [2.917, 6.363, 3.517], [0.387, 10.877, 7.373], [9.109, 3.466, 1.027], [10.504, 5.853, 11.191]], "Si": [[6.783, 5.827, 1.983], [9.011, 2.157, 1.996], [8.697, 6.492, 4.104], [0.347, 9.443, 8.109], [10.47, 9.002, 3.826], [2.718, 2.419, 1.986], [1.665, 6.94, 7.243], [1.027, 10.182, 10.924], [3.635, 6.182, 4.969], [0.279, 2.065, 3.92], [3.634, 3.648, 6.655], [3.234, 5.58, 9.196], [3.72, 0.011, 0.248], [8.985, 3.193, 8.22]], "Ta": [[1.094, 5.078, 0.55], [5.802, 9.118, 1.729], [8.97, 4.891, 11.123], [1.145, 6.755, 3.017], [0.153, 1.975, 9.694], [8.337, 9.224, 8.854], [6.201, 8.023, 5.968], [9.319, 10.328, 1.004], [6.533, 1.94, 6.24], [1.737, 0.801, 6.547], [4.619, 10.532, 8.367], [8.438, 10.409, 5.994], [10.967, 4.833, 5.796], [5.606, 7.764, 9.481], [4.795, 10.694, 4.938], [5.914, 2.819, 3.271]]}}, "structure_relaxed_by_dft": {"cubic_cell_side_angstrom": 11.254, "positions_angstrom": {"O": [[8.639, 10.048, 10.528], [0.53, 0.418, 10.696], [9.913, 10.154, 2.834], [4.276, 0.153, 9.983], [0.967, 8.348, 7.05], [2.538, 2.503, 6.239], [7.416, 2.051, 2.428], [2.475, 10.176, 0.366], [4.064, 8.78, 8.904], [10.02, 9.561, 5.283], [2.804, 6.879, 6.082], [7.589, 2.632, 7.605], [5.008, 2.875, 6.905], [9.84, 7.569, 3.452], [6.361, 9.709, 8.877], [7.877, 8.66, 6.93], [0.541, 6.195, 4.748], [10.058, 2.114, 3.156], [7.58, 9.61, 1.697], [11.023, 9.519, 0.532], [0.211, 3.448, 10.788], [4.716, 9.307, 6.347], [5.614, 0.31, 6.874], [4.796, 9.553, 3.414], [5.903, 4.5, 2.35], [9.669, 1.965, 9.069], [8.16, 5.723, 2.763], [4.673, 6.075, 9.728], [2.967, 11.133, 7.666], [8.083, 0.933, 5.487], [0.406, 0.966, 5.081], [7.57, 7.558, 9.544], [9.271, 0.902, 0.973], [5.444, 8.419, 0.009], [6.012, 7.235, 2.236], [8.58, 10.881, 7.769], [2.322, 5.011, 10.39], [5.597, 1.128, 4.44], [7.285, 5.711, 0.407], [1.208, 1.961, 8.221], [6.603, 3.392, 4.865], [1.435, 1.818, 2.814], [9.976, 3.731, 7.103], [2.398, 6.842, 8.647], [3.316, 4.478, 7.991], [6.792, 9.871, 5.062], [3.012, 0.003, 5.178], [3.08, 1.433, 0.731], [0.801, 8.665, 3.493], [1.19, 9.43, 9.484], [2.247, 3.856, 1.436], [0.645, 5.654, 7.213], [5.097, 6.841, 4.896], [7.575, 7.349, 4.754], [10.151, 8.822, 8.525], [4.935, 10.774, 1.168], [1.636, 6.834, 1.113], [4.046, 2.537, 2.86], [8.63, 4.308, 9.352], [3.761, 4.576, 5.326], [0.378, 3.492, 4.684], [9.299, 5.461, 5.1], [5.846, 7.161, 7.549], [0.22, 5.238, 2.352], [2.929, 6.356, 3.502], [0.353, 10.859, 7.388], [9.062, 3.477, 1.022], [10.45, 5.852, 11.178]], "Si": [[6.746, 5.836, 1.966], [8.976, 2.153, 1.975], [8.72, 6.536, 4.042], [0.351, 9.405, 8.092], [10.51, 9.035, 3.825], [2.691, 2.416, 1.969], [1.68, 6.924, 7.218], [1.016, 10.109, 10.923], [3.656, 6.148, 4.947], [0.264, 2.067, 3.906], [3.621, 3.633, 6.651], [3.213, 5.565, 9.194], [3.699, 0.01, 0.251], [8.969, 3.167, 8.208]], "Ta": [[1.049, 5.078, 0.568], [5.787, 9.106, 1.724], [8.9, 4.905, 11.093], [1.155, 6.792, 3.025], [0.173, 1.949, 9.707], [8.319, 9.197, 8.837], [6.206, 8.009, 5.937], [9.307, 10.292, 1.014], [6.512, 1.93, 6.224], [1.707, 0.797, 6.547], [4.597, 10.479, 8.344], [8.434, 10.394, 5.975], [10.937, 4.836, 5.777], [5.608, 7.715, 9.446], [4.764, 10.668, 4.932], [5.885, 2.813, 3.261]]}}, "run_times": ["melt and quench on the learned potential PET-MAD-S 1.6 (with VASP's single points, to correct its pressure), 6 runs (98 to 102 atoms): 6,435 to 6,828 s each on 4 vCPUs (AMD EPYC).", "r²SCAN+rVV10 relaxation in VASP, 6 runs (98 to 102 atoms): 560 to 1,610 s each on 16 vCPUs (AMD EPYC).", "r²SCAN response to a field in VASP, 4 runs (98 to 102 atoms): 1,042 to 2,928 s each on 16 vCPUs (AMD EPYC, Intel Xeon).", "r²SCAN+rVV10 force constants in VASP, 4 runs (98 to 102 atoms): 565 to 1,143 s each on 16 vCPUs (AMD EPYC, Intel Xeon).", "r²SCAN+rVV10 elastic constants in VASP, 6 runs (98 to 102 atoms): 861 to 2,940 s each on 16 vCPUs (AMD EPYC).", "HSE06 levels in VASP, 4 runs (98 to 102 atoms): 181 to 257 s each on 16 vCPUs (AMD EPYC, Intel Xeon).", "r²SCAN optical spectrum in VASP, 4 runs (98 to 102 atoms): 691 to 1,094 s each on 16 vCPUs (AMD EPYC).", "r²SCAN response to a field in VASP (again, by damped steps, as the Born charges had missed their sum rule), 3 runs (98 to 102 atoms): 2,968 to 4,446 s each on 16 vCPUs (AMD EPYC)."]}